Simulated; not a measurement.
{"formula": "Hf(HPO4)2·H2O", "space_group": "P2_1/c", "property": "point defect", "of": {"defect": "interstitial Hf"}, "method": {"name": "r²SCAN+rVV10 supercell at one k-point, searched from several starting structures in PBEsol, corrected for its size, and set against HSE06's band edges", "program": "VASP 6.6.1, with our DFT code for the band edges and the permittivity, and pydefect 0.10.1 for the correction"}, "notes": ["Charges from +4 to +2 were calculated, in a supercell of 128 atoms whose images lie 10.2 Å apart. There, at one mean-value k-point, away from Γ, VASP relaxed four defect structures with PBEsol, and then, with r²SCAN+rVV10, the best at each charge that the defect held. A relaxation stops, often at its first step in the second functional, once it is predicted to gain under 4 meV more in the first or 8 meV in the second, and that gain is counted. One that runs out of steps may have up to 50 meV left. The size correction (after Kumagai and Oba) uses a static permittivity of 5.3 to 7.5 by axis.", "Only its likeliest places were calculated, so a lower one may have been missed.", "The remaining notes are on the crystal's structure and ground state.", "The gap in r²SCAN+rVV10 is typically 20 to 30% too narrow, by our tests."], "caution": "Some of these results are doubtful; see the notes after them.", "values": {"stable_charges": null, "transition_levels": null, "formation_energy_with_fermi_level_at_valence_band_top_eV": null, "formation_energy_with_fermi_level_in_mid_gap_eV": null}, "structure": {"cell": {"a": 8.872, "b": 5.125, "c": 16.065, "beta": 111.76}, "sites": [["Hf", "4e", 0.2412, 0.2498, 0.4892], ["H", "4e", 0.16, 0.1012, 0.2437], ["H", "4e", 0.2073, 0.6189, 0.2508], ["H", "4e", 0.3251, 0.77, 0.3305], ["H", "4e", 0.4286, 0.7416, 0.7302], ["P", "4e", -0.0057, 0.7502, 0.3845], ["P", "4e", 0.4779, 0.757, 0.6074], ["O", "4e", 0.0476, 0.0296, 0.9112], ["O", "4e", 0.0933, 0.2416, 0.7207], ["O", "4e", 0.1243, 0.1554, 0.5737], ["O", "4e", 0.138, 0.5642, 0.9068], ["O", "4e", 0.2719, 0.722, 0.7658], ["O", "4e", 0.3336, 0.5785, 0.5622], ["O", "4e", 0.3704, 0.1668, 0.908], ["O", "4e", 0.437, 0.0377, 0.5737], ["O", "4e", 0.4769, 0.2459, 0.7893]], "relaxed_in": "r²SCAN+rVV10", "starting_structure": "a calculated one from the Materials Project"}, "ground_state": {"method": "r²SCAN+rVV10", "program": "our DFT code", "energy_above_hull_meV_per_atom": 0, "magnetic_order": "none"}, "notes_on_the_results": {"notes": ["The band edges are HSE06's, by our DFT code, 7.7 eV apart. Aligned by the mean electrostatic potential, HSE06's valence-band top lies 0.85 eV below r²SCAN+rVV10's, and its conduction-band bottom 0.52 eV above r²SCAN+rVV10's, whose gap is 6.31 eV with the supercell's settings. These values leave out spin–orbit coupling, which narrows the ground state's gap by 0.05 eV. Unless it is said below, a deep level stays put while those edges move, so its depth changes by that edge's shift.", "The defect's levels aren't settled, since at a charge of +4 a run didn't finish or didn't settle, and at a charge of +2 the whole cell rearranged. Started from the same rearrangement, the perfect supercell gains nothing that matters in PBEsol, so the rearrangement is the defect's own, and reaches too far for this cell.", "These further numbers aren't settled. A state at a charge of +2 isn't counted, since the whole cell rearranged. r²SCAN+rVV10 has only that state, and so no level. The formation energy in mid-gap is then 9.29 eV, under the conditions of growth that favour the defect most."], "on_the_method": {"known_error": "This sort of defect wasn't checked systematically, but donors' levels deeper than 0.1 eV were 0.4 eV from measured ones on average, and anion vacancies' 0.6 eV; formation energies were 0.5 eV off for Schottky and Frenkel pairs, nearly all in halides, and a like calculation of neutral oxygen vacancies was 0.8 eV off."}}, "run_times": {"this_property": ["Our DFT code, r²SCAN single point, 2 runs (64 atoms): 12 s (18 k-points) and 21 s (60 k-points) on 16 vCPUs (AMD EPYC).", "Our DFT code, r²SCAN single point with band energies, 3 runs (64 atoms): from 10 s (30 k-points, bands at 4 k-points) to 25 s (18 k-points, bands at 21 k-points) on 16 vCPUs (AMD EPYC), summing to 55 s.", "Our DFT code, HSE06 single point with band energies (64 atoms, 8 k-points, bands at 1 k-point): 4.8 min on 16 vCPUs (AMD EPYC).", "Our DFT code, r²SCAN DFPT Γ-point phonons, permittivity and Born charges with their ground state (64 atoms, 18 k-points): 85 min on 16 vCPUs (AMD EPYC).", "pydefect, finite-size charge corrections, 5 runs: 2 to 3 s each on 4 vCPUs, summing to 12 s.", "Its runs, timed or not, include those on the perfect crystal, and any on an element, but not those behind its hull of competing phases."]}}